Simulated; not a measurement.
{"formula": "TlHg2MnCl8", "space_group": "P-1", "property": "orbital make-up of the electronic states", "method": {"name": "r²SCAN+U+rVV10 (U = 1.7 eV on Mn), with Löwdin's projections of the states", "program": "our DFT code", "known_error": "In our tests on eleven compounds of Cr to Ni, VASP's U, which acts on other orbitals than our DFT code's, gave the d states 1 to 9 points more of the valence edge, in one made the lowest empty state another band's, and moved the d states' centre up by up to 0.4 eV and the anion's p down by up to 0.6 in the five where those were compared, while another choice of orbitals often changes a share by 10 to 60% of itself."}, "notes": ["Our DFT code projects the states on free atoms' orbitals, made orthogonal by Löwdin's method, and our own script averages over energy, so counts and shares are approximate.", "A shell's centre is the mean energy of the middle 80% of its filled states, over all its element's atoms, and its marks are the means around their 10% and 90% points. Its count includes its share of the bonds, so a formally empty shell has one too.", "Energies are from the valence-band top, and states are counted down to −12 eV, or −17 for Tl 6s, Tl 6p, Hg 5d and Cl 3p. A shell may have gaps between its marks, so its centre is a mean and needn't be a level. Weight in a distant band can pull a mark far out, and the centre too.", "The U lowers the filled states of the shell that it acts on and raises the empty ones, so these figures depend on its size.", "The shares of the highest filled and the lowest empty state are means over any states that are degenerate with them. Those within 0.3 eV can differ, since a flatter band nearby can outweigh that state.", "The rest of the states lies in shells that aren't named, such as most elements' outer s, or in no orbital, as between the atoms. Most metals' empty p shells aren't projected on, so their neighbours' counts and shares take in part of that weight.", "These states are calculated without spin–orbit coupling, which would split Hg 5d and Tl 6p.", "The remaining notes are on the crystal's structure and ground state.", "In our tests on five chlorides and bromides, the gap in r²SCAN with a U was up to 1.5 eV too narrow.", "r²SCAN+U+rVV10 can choose the wrong magnetic order, or give one to a crystal that really has none."], "caution": "The crystal's structure or ground state is in some doubt; see the notes after the results.", "values": {"filled_shells": {"Tl 6s": {"electrons_per_atom": 2.0, "centre_eV": -2.8, "lower_mark_eV": -4.2, "upper_mark_eV": -0.3}, "Tl 6p": {"electrons_per_atom": 0.7, "centre_eV": null, "lower_mark_eV": null, "upper_mark_eV": -1.0}, "Hg 5d": {"electrons_per_atom": 10.0, "centre_eV": -5.36, "lower_mark_eV": -5.8, "upper_mark_eV": -3.3}, "Mn 3d": {"electrons_per_atom": 5.1, "centre_eV": -3.52, "lower_mark_eV": -4.6, "upper_mark_eV": -1.2}, "Cl 3p": {"electrons_per_atom": 5.5, "centre_eV": -1.85, "lower_mark_eV": -4.4, "upper_mark_eV": -0.5}}, "shares_within_0.3_eV_of_the_valence_band_top_percent": {"Cl 3p": 80, "Mn 3d": 7, "Tl 6s": 7, "Hg 5d": 4, "the rest": 1}, "shares_within_0.3_eV_of_the_conduction_band_bottom_percent": {"Cl 3p": 59, "Mn 3d": 38, "the rest": 3}, "shares_of_the_highest_filled_state_percent": {"Cl 3p": 77, "Mn 3d": 17, "Hg 5d": 3, "Tl 6s": 1, "the rest": 1}, "shares_of_the_lowest_empty_state_percent": {"Cl 3p": 57, "Mn 3d": 39, "the rest": 3}}, "structure": {"cell": {"a": 6.331, "b": 6.133, "c": 8.783, "alpha": 112.89, "beta": 92.53, "gamma": 101.64}, "sites": [["Tl", "1a", 0, 0, 0], ["Hg", "2i", 0.4671, 0.721, 0.2261], ["Mn", "1b", 0, 0, 0.5], ["Cl", "2i", 0.0673, 0.6542, 0.2249], ["Cl", "2i", 0.2325, 0.8938, 0.6596], ["Cl", "2i", 0.2847, 0.2649, 0.4724], ["Cl", "2i", 0.506, 0.2876, 0.0897]], "relaxed_in": "r²SCAN+U+rVV10 (U = 1.7 eV on Mn)", "starting_structure": "a calculated one from the Alexandria database"}, "ground_state": {"method": "r²SCAN+U+rVV10", "program": "our DFT code", "energy_above_hull_meV_per_atom": 65, "magnetic_order": "antiferromagnetic"}, "notes_on_the_results": {"notes": ["Part of Tl 6p lies far down, among the s bands, which pull its lower mark down to −14.6 eV, and can pull its centre too, which comes out at −5.02 eV, so neither is given as a value.", "The remaining notes are on the crystal's structure and ground state.", "The crystal's relaxation moved far from the starting structure.", "The electrons with a U may settle in several states, and this is the lowest that a search found in this cell."]}, "run_times": {"this_property": ["Our DFT code, r²SCAN+U+rVV10 single point with density of states (24 atoms, 45 k-points, 360-point k-mesh for the density of states, spin-polarised): 5.1 min on 16 vCPUs (Intel Xeon)."]}}